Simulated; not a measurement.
{"formula": "MnPtGa", "space_group": "P6_3/mmc", "property": "relaxed structure and ground state", "method": {"name": "vdW-DF3-opt2", "program": "VASP 6.6.1", "in_general": "The crystal is relaxed with density functional theory in VASP, a plane-wave PAW code, using vdW-DF3-opt2, a nonlocal van der Waals functional, with spin. DFT starts from a learned potential's guess (PET-MAD or PET-OMat) where that lies near the starting structure, and from the starting structure too where the guess goes far. A few collinear magnetic orders are tried wherever a moment survives, and the relaxation keeps the starting symmetry unless such an order lowers it. All this is at 0 K, for perfectly ordered crystals, without zero-point energy, spin–orbit coupling or a Hubbard U. VASP gives the energies, forces and stresses, and our own optimiser moves the atoms and the cell, with the stress corrected for the finite cutoff.", "caveats": ["This functional's exchange is a GGA's, which makes a magnetic insulator's gap far too narrow, or closes it. In our test rev-vdW-DF2 gave NiCl₂ 1.0 eV, where HSE06 gave 4.2."]}, "notes": ["This functional's exchange is a GGA's, which makes a magnetic insulator's gap far too narrow, or closes it. In our test rev-vdW-DF2 gave NiCl₂ 1.0 eV, where HSE06 gave 4.2."], "structure": {"cell": {"a": 4.32, "c": 5.458}, "sites": [["Mn", "2a", 0, 0, 0], ["Pt", "2c", "1/3", "2/3", 0.25], ["Ga", "2d", "1/3", "2/3", 0.75]], "relaxed_in": "vdW-DF3-opt2", "starting_structure": "a measured one from the Crystallography Open Database", "before_relaxation": {"space_group": "P6_3/mmc", "cell": {"a": 4.328, "c": 5.576}, "sites": [["Mn", "2a", 0, 0, 0], ["Pt", "2c", "1/3", "2/3", 0.25], ["Ga", "2d", "1/3", "2/3", 0.75]]}}, "values": {"volume_Å3_per_atom": 14.7, "density_g_per_cm3": 12.04, "formation_energy_eV_per_atom": -0.404, "band_gap_eV": 0.0, "magnetic_order": "antiferromagnetic", "net_spin_moment_μB_per_formula_unit": 0.0, "largest_atomic_spin_moment_μB": 3.49}, "measured": ["Measured at an unlisted temperature: a = 4.328 Å and c = 5.576 Å (Journal of the Less-Common Metals 99, 125, 1984; COD 1523336). The relaxed volume is 2.5% smaller."], "notes_on_the_results": {"notes": ["Relaxed MnPtGa: space group P6_3/mmc, 6 atoms in the primitive cell, 14.70 Å³ per atom, 12.04 g/cm³", "Neighbours: Mn has 2 Mn at 2.73 Å, 6 Pt at 2.84 Å and 6 Ga at 2.84 Å. Pt has 5 Ga (3 at 2.49 and 2 at 2.73 Å) and 6 Mn at 2.84 Å. Ga has 5 Pt (3 at 2.49 and 2 at 2.73 Å) and 6 Mn at 2.84 Å. The shortest Pt–Pt distance is 3.70 Å and Ga–Ga 3.70 Å.", "Formation energy: −0.404 eV per atom, from antiferromagnetic fcc Mn (space group Fm-3m, not its usual form), fcc Pt (space group Fm-3m) and α-Ga (space group Cmce).", "Magnetism: antiferromagnetic, with no net moment. Spins are opposed in half of the Mn–Mn pairs at 2.73 Å. The spins form (001) layers 2.7 Å apart, two up and two down. The moments within atomic spheres, whose radii are about 0.4 of each atom's shortest bond and so grow with it, are Mn ±3.49; Pt ±0.10 and 0.00; Ga ±0.05 and 0.00 μB.", "This is the lowest state found from seven collinear starts. On the structure relaxed from parallel spins, rougher runs with fewer k-points give the states these energies in meV per Mn, by the share of Mn–Mn pairs that are opposed: this order (half at 2.69 Å and none at 4.33 Å), −2.0; parallel, 0; all at 2.69 Å and none at 4.33 Å, +10.2; none at 2.69 Å and 1/3 at 4.33 Å, +13.5. With each relaxed and with the full k-points, this state lies 13.6 meV per Mn below parallel spins. The list leaves out further states, from +50 up.", "This order ends lower than in the list, after a relaxation that strains the crystal by up to 1.4%.", "Band gap (vdW-DF3-opt2): none, so it is a metal. The density of states at the Fermi level, averaged over about 0.1 eV, is 0.58 per eV per atom."]}, "run_times": {"this_calculation": ["VASP, vdW-DF3-opt2 single point, 11 runs (spin-polarised): from 32 s (6 atoms, 100 k-points, light settings) to 9.2 min (12 atoms, 192 k-points, light settings) on 16 vCPUs, summing to 36 min.", "VASP, vdW-DF3-opt2 single point (24 atoms, 96 k-points, spin-polarised, light settings): 8.8 min on 32 vCPUs (AMD EPYC).", "The learned potential PET-OMat, finite-difference Hessian to precondition DFT's relaxation, 4 runs: from 9 s (6 atoms) to 10 s (12 atoms) on 4 vCPUs (AMD EPYC), summing to 37 s.", "VASP, vdW-DF3-opt2 relaxation, 4 runs (spin-polarised, 3 steps): from 2.6 min (6 atoms, 294 k-points) to 7.2 min (12 atoms, 147 k-points) on 16 vCPUs (AMD EPYC), summing to 20 min.", "VASP, vdW-DF3-opt2 single point with band energies (12 atoms, 324 k-points, bands at 71 k-points, spin-polarised): 8.3 min on 16 vCPUs (AMD EPYC).", "Together these used 22 vCPU-hours."]}}